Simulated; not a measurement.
{"title": "Electromigration barriers: the Cu adatom on CuAl(20-1)", "crystal": {"formula": "CuAl", "structure": "space group C2/m", "space group": "C2/m (12)", "r²SCAN conventional cell's edges in Å, and its angles": [11.975, 4.066, 6.854, 90.0, 124.883, 90.0]}, "face": "An ideal cut, bare and relaxed, with no search for a reconstruction or segregation. It has Al and Cu outermost. Of this plane's 8 ideal cuts it's the lowest in r²SCAN, at the exact composition. Those cuts are all between whole layers. A face with only part of its top layer wasn't among them, and can be lower.", "method": "Plane-wave PAW DFT, in a periodic slab of 80 atoms, 8.3 Å thick, with its lowest layers held, about 15 Å of vacuum and a dipole correction, at the perfect crystal's lattice at 0 K, with no spin–orbit coupling or zero-point energy. The learned potential PET-MAD proposed the starting structures, and gives none of the values. Structures and vibrations are r²SCAN's, without spin, with 0.25 eV of Gaussian smearing and k-points about 0.18 Å⁻¹ apart. Energies are single points on an interpolated mesh that is twice as fine, extrapolated from 0.15 eV of smearing to none, each with a search for lower electronic and magnetic states at 0.27 Å⁻¹. PBEsol and RPBE take those structures, scaled to their own volumes of the crystal. The smooth cutoff's middle is 450 eV in r²SCAN and 360 eV in the others. The vibrations of the saddle of hop 3 were run separately, in 8 minutes on an H100, and aren't among its listed runs.", "lab_check": "This method missed its lab check. The main method differed from 11 measured barriers of a metal's own adatom, on faces of Al, Cu, Ir, Rh and W, by 22% on average (9 too high), and gave no value for 1 more. Our limit for passing is 20%. Vacancies, formation energies and compounds' faces are unchecked.", "our_tests": "In r²SCAN, on pure metals, larger slabs moved 47 defects' easiest barriers on average by 5% of their mean size (0.29 eV at most, and 8 by over 10%), their formation energies by 10% (0.22 eV, and 22), and 39 activation energies by 4% (0.28 eV, and 7). Denser k-points moved barriers and activation energies by under 1% on average, and δD's prefactor by up to twofold. Compounds' faces weren't tested so. A search can miss a lower form or route. ", "about": "As this defect travels it carries 1 Cu atom with it. A migration barrier is the highest saddle of the lowest route found on which the defect advances without end, over the lowest form that has the same atoms, which needn't lie on that route. How much it carries depends on its number too, so the activation energy adds its formation energy, with atoms taken from or given to the bulk. That is an effective energy at 300 °C, with the chemical potentials that the bulk's single defects set at the exact composition. δD is its number per area in equilibrium, with its vibrations' entropy, times its diffusion coefficient and an atom's volume, on a terrace with no steps or thermal expansion. Neither δD nor the activation energy is given where it forms for under 0.15 eV in this slab, since a face with so cheap a defect wouldn't stay as it was cut. Rates are from classical harmonic transition-state theory, with the forms in equilibrium with each other, and are poor for barriers under about 0.15 eV. All methods use r²SCAN's vibrations of all the free atoms, in which any mode under 0.8 THz counts as that, but for a saddle's unstable one. Diffusion is that of a walk on the listed hops. A hop with no prefactor of its own takes that of r²SCAN's limiting one, and a form with no vibrations of its own takes the entropy of r²SCAN's lowest. The walk's count of parallel paths can be threefold off. The temperatures stand for a working chip, an accelerated test and the hottest step in making its wiring, at zero pressure. The current's force isn't calculated here. Lengths are in Å, volumes in Å³, charges in e and moments in μB. Bader charges are rough, and are left out where the program found their basins unstable.", "search": {"about": "The potential tried the extra atom's hops, alone and in exchange with a neighbour. The defect could have at most two further misplaced atoms or empty sites, within about 5 Å, and no deeper than 1.6 Å. It sought no saddle over 7 eV. r²SCAN screened the likely hops by single points, and refined the lowest routes by climbing-image elastic bands.", "on the potential": {"forms": 4, "elastic bands": 38}, "in r²SCAN": {"single points": 13, "relaxations": 4, "elastic bands": 5}}, "supercell": [[10.164, -5.9908, 0.0], [10.164, 5.9908, 0.0], [0.0, 0.0, 23.0]], "top layers of the clean face, in r²SCAN": {"Al": {"mean Bader charge": 1.28}, "Cu": {"mean Bader charge": -1.88}}, "forms, with energies over each method's lowest": [{"form": 1, "energy, eV": {"r²SCAN": 0.0, "PBEsol": 0.0, "RPBE": 0.0}, "in r²SCAN": {"parts": [{"part": "Cu adatom", "height over the top": 0.28, "straight beneath": "no atom", "neighbours": {"Al": "1 at 2.34, 2 at 2.47, 1 at 2.61", "Cu": "2 at 2.55, 1 at 2.69"}, "Bader charge": -0.95}], "structure": {"elements, in order": "Al15Cu20Al25Cu21", "positions": [[12.1968, -1.4691, 7.3426], [4.0656, 1.5421, 7.8519], [14.2296, -1.9622, 9.3098], [16.2624, -1.4691, 7.3426], [8.1312, 1.5421, 7.8519], [8.1312, 4.0286, 9.3098], [10.164, 4.5217, 7.3426], [12.1968, 1.5421, 7.8519], [12.1968, 4.0286, 9.3098], [4.0656, -1.4691, 7.3426], [16.2624, 1.5421, 7.8519], [6.0984, -1.9622, 9.3098], [8.1312, -1.4691, 7.3426], [10.164, -4.4487, 7.8519], [10.164, -1.9622, 9.3098], [12.1968, -3.9244, 6.5], [2.0328, 0.0581, 8.0486], [12.1968, -3.4791, 9.0037], [12.1968, -0.4453, 9.616], [6.0984, 2.0664, 6.5], [6.0984, 0.0581, 8.0486], [6.0984, 2.5117, 9.0037], [16.2624, -0.4453, 9.616], [10.164, 2.0664, 6.5], [10.164, 0.0581, 8.0486], [10.164, 2.5117, 9.0037], [10.164, 5.5455, 9.616], [14.2296, 2.0664, 6.5], [14.2296, 0.0581, 8.0486], [14.2296, 2.5117, 9.0037], [4.0656, -0.4453, 9.616], [8.1312, -3.9244, 6.5], [18.2952, 0.0581, 8.0486], [8.1312, -3.4791, 9.0037], [8.1312, -0.4453, 9.616], [2.025, 0.4994, 10.8125], [12.1596, -2.4637, 11.2841], [14.2294, -3.5879, 12.8221], [14.2296, -0.694, 13.6011], [12.1604, -4.2028, 14.8963], [6.1062, 0.4993, 10.8126], [6.1354, 3.5269, 11.2842], [8.1171, 2.5073, 13.1157], [18.2863, -0.703, 13.5547], [6.1349, 1.7877, 14.8965], [10.1718, 0.5078, 10.7963], [10.1597, 3.508, 11.2895], [12.1951, 2.5469, 13.1178], [2.0319, -0.6593, 13.5779], [10.1565, 1.7824, 14.7896], [14.2296, 0.5072, 10.7894], [14.2295, 3.51, 11.2959], [6.0999, -3.4442, 13.1178], [6.0993, -0.6598, 13.5782], [14.2296, 1.7998, 14.7882], [18.2873, 0.5079, 10.7963], [8.1355, -2.4828, 11.2896], [10.1781, -3.4834, 13.1158], [10.1727, -0.7029, 13.5545], [8.1384, -4.2086, 14.7896], [4.0656, 1.9383, 10.4619], [10.1477, 5.9424, 12.0981], [12.2227, -2.0853, 13.6868], [4.0656, 0.4861, 14.5294], [8.1324, 1.981, 10.5875], [4.0655, -0.0559, 12.1154], [16.2364, -2.0855, 13.6868], [8.1376, 0.4164, 14.4921], [12.2006, 1.9861, 10.5964], [8.1475, -0.0486, 12.0982], [10.1617, 3.9313, 13.6616], [12.1947, 0.4294, 14.4887], [16.2586, 1.986, 10.5965], [12.2102, -0.0431, 12.111], [4.0655, -2.0438, 13.674], [16.2643, 0.4293, 14.4889], [10.1627, -4.0097, 10.5877], [16.2489, -0.0434, 12.1112], [8.1334, -2.0597, 13.6617], [10.1577, -5.5742, 14.492], [4.0657, 3.1205, 15.0495]]}}}, {"form": 2, "energy, eV": {"r²SCAN": 0.44, "PBEsol": 0.42, "RPBE": 0.39}, "in r²SCAN": {"parts": [{"part": "Cu on Al's site", "site's depth under the top": 0.0}, {"part": "Al adatom", "height over the top": 0.52, "straight beneath": "no atom", "neighbours": {"Cu": "1 at 2.53, 1 at 2.55, 1 at 2.69, 1 at 2.82", "Al": "1 at 2.59, 1 at 2.64, 1 at 2.84"}}], "the parts' distances from each other, from an antisite's lattice site": [2.43]}}, {"form": 3, "energy, eV": {"r²SCAN": 0.73, "PBEsol": 0.67, "RPBE": 0.62}, "in r²SCAN": {"parts": [{"part": "Cu adatom", "height over the top": 0.48, "straight beneath": "Al, 2.3 down", "neighbours": {"Al": "1 at 2.29, 1 at 2.69", "Cu": "2 at 2.51, 2 at 2.72"}}]}}], "hops, with energies likewise": [{"hop": 1, "from form": 1, "to form": 3, "moves": ["Cu goes 1.87 Å"], "saddle, eV": {"r²SCAN": 0.74, "PBEsol": 0.67, "RPBE": 0.63}}, {"hop": 2, "from form": 1, "to form": 1, "moves": ["Cu goes 4.07 Å"], "saddle, eV": {"r²SCAN": 1.08, "PBEsol": 1.08, "RPBE": 0.89}, "r²SCAN Vineyard prefactor from form 1, THz": 8.0}, {"hop": 3, "from form": 2, "to form": 1, "moves": ["Cu goes 2.53 Å, from Al's site to off the sites", "Al goes 2.36 Å, from off the sites to Al's site"], "saddle, eV": {"r²SCAN": 1.34, "PBEsol": 1.3, "RPBE": 1.15}, "r²SCAN Vineyard prefactor from form 1, THz": 55.0}, {"hop": 4, "from form": 3, "to form": 2, "moves": ["Cu goes 2.8 Å, from off the sites to Al's site", "Al goes 2.49 Å, from Al's site to off the sites"], "saddle, eV": {"r²SCAN": 1.51, "PBEsol": 1.47, "RPBE": 1.27}, "r²SCAN Vineyard prefactor from form 1, THz": 16.0}], "directions": {"along [0-10]": {"the hops in one period of r²SCAN's route, each in some orientation and sense": [2], "limiting hop": {"r²SCAN": 2, "PBEsol": 2, "RPBE": 2}, "migration barrier, eV": {"r²SCAN": 1.08, "PBEsol": 1.08, "RPBE": 0.89, "spread": "0.19 eV, or 19% of their mean size"}, "activation energy, with its formation, eV": {"r²SCAN": 1.27, "PBEsol": 1.31, "spread": "0.04 eV, or 3% of their mean size"}, "rates": {"r²SCAN unstable mode, i THz": 1.2, "r²SCAN Vineyard prefactor from form 1, in the fixed cell, THz": 8.0, "log10 of the passages over one such saddle each way, per second, over the number of defects in the lowest form": {"100 °C": {"r²SCAN": -1.7, "PBEsol": -1.7, "RPBE": 0.9, "spread": 2.6}, "300 °C": {"r²SCAN": 3.4, "PBEsol": 3.4, "RPBE": 5.1, "spread": 1.7}, "400 °C": {"r²SCAN": 4.8, "PBEsol": 4.8, "RPBE": 6.2, "spread": 1.4}}}, "log10 of the defect's own diffusion coefficient at 300 °C, in cm²/s": {"r²SCAN": -11.4, "PBEsol": -11.4, "RPBE": -9.7}, "log10 of δD, in cm³/s": {"100 °C": {"r²SCAN": -27.1, "PBEsol": -27.7, "spread": 0.6}, "300 °C": {"r²SCAN": -21.1, "PBEsol": -21.5, "spread": 0.4}, "400 °C": {"r²SCAN": -19.5, "PBEsol": -19.8, "spread": 0.3}}, "limiting saddle, in r²SCAN": {"moving atoms": [{"element": "Cu", "off the straight line": 1.37, "neighbours": {"Cu": "1 at 2.27, 1 at 2.46", "Al": "1 at 2.59"}, "Bader charge": -0.16}], "structure": {"elements, in order": "Al15Cu20Al25Cu21", "positions": [[12.1968, -1.4691, 7.3426], [4.0656, 1.5421, 7.8519], [14.2296, -1.9622, 9.3098], [16.2624, -1.4691, 7.3426], [8.1312, 1.5421, 7.8519], [8.1312, 4.0286, 9.3098], [10.164, 4.5217, 7.3426], [12.1968, 1.5421, 7.8519], [12.1968, 4.0286, 9.3098], [4.0656, -1.4691, 7.3426], [16.2624, 1.5421, 7.8519], [6.0984, -1.9622, 9.3098], [8.1312, -1.4691, 7.3426], [10.164, -4.4487, 7.8519], [10.164, -1.9622, 9.3098], [12.1968, -3.9244, 6.5], [2.0328, 0.0581, 8.0486], [12.1968, -3.4791, 9.0037], [12.1968, -0.4453, 9.616], [6.0984, 2.0664, 6.5], [6.0984, 0.0581, 8.0486], [6.0984, 2.5117, 9.0037], [16.2624, -0.4453, 9.616], [10.164, 2.0664, 6.5], [10.164, 0.0581, 8.0486], [10.164, 2.5117, 9.0037], [10.164, 5.5455, 9.616], [14.2296, 2.0664, 6.5], [14.2296, 0.0581, 8.0486], [14.2296, 2.5117, 9.0037], [4.0656, -0.4453, 9.616], [8.1312, -3.9244, 6.5], [18.2952, 0.0581, 8.0486], [8.1312, -3.4791, 9.0037], [8.1312, -0.4453, 9.616], [2.0318, 0.5074, 10.7964], [12.1972, -2.4851, 11.2872], [14.2281, -3.5093, 13.0729], [14.2319, -0.7055, 13.568], [12.205, -4.2159, 14.7842], [6.0984, 0.4988, 10.8055], [6.0984, 3.516, 11.241], [8.1327, 2.4814, 13.0729], [18.2929, -0.7055, 13.5682], [6.0984, 1.8379, 14.9251], [10.165, 0.5073, 10.7964], [10.1636, 3.5057, 11.2873], [12.201, 2.5202, 13.1196], [2.0378, -0.7063, 13.5733], [10.1558, 1.7749, 14.7842], [14.2289, 0.5084, 10.7927], [14.231, 3.509, 11.2934], [6.0984, -3.4784, 13.1015], [6.0984, -0.6617, 13.575], [14.2375, 1.7694, 14.802], [18.2959, 0.5084, 10.7927], [8.1298, -2.4818, 11.2934], [10.1597, -3.4705, 13.1197], [10.1589, -0.7063, 13.5733], [8.1232, -4.2214, 14.802], [4.0664, 1.9735, 10.566], [10.1665, 5.9432, 12.0975], [12.2035, -2.0712, 13.6596], [4.0773, 0.4258, 14.4985], [8.1304, 1.9735, 10.566], [4.0611, -0.0461, 12.1049], [16.2624, -2.1087, 13.5525], [8.1195, 0.4258, 14.4985], [12.1977, 1.9839, 10.5935], [8.1357, -0.0461, 12.1049], [10.1572, 3.9195, 13.6597], [12.1962, 0.4116, 14.4792], [16.2624, 1.9809, 10.5738], [12.1942, -0.0476, 12.0975], [4.0777, -2.0684, 13.6701], [16.2624, 0.4062, 14.5293], [10.163, -4.0069, 10.5936], [16.2624, -0.0169, 12.1164], [8.119, -2.0684, 13.6701], [10.1646, -5.5792, 14.4793], [6.0992, 4.2782, 15.7887]]}}}, "across [0-10]": {"the hops in one period of r²SCAN's route, each in some orientation and sense": [4, 3, 1], "limiting hop": {"r²SCAN": 4, "PBEsol": 4, "RPBE": 4}, "migration barrier, eV": {"r²SCAN": 1.51, "PBEsol": 1.47, "RPBE": 1.27, "spread": "0.24 eV, or 17% of their mean size"}, "activation energy, with its formation, eV": {"r²SCAN": 1.7, "PBEsol": 1.7, "spread": "0.00 eV, or 0% of their mean size"}, "rates": {"r²SCAN unstable mode, i THz": 1.9, "r²SCAN Vineyard prefactor from form 1, in the fixed cell, THz": 16.0, "log10 of the passages over one such saddle each way, per second, over the number of defects in the lowest form": {"100 °C": {"r²SCAN": -7.2, "PBEsol": -6.6, "RPBE": -3.9, "spread": 3.3}, "300 °C": {"r²SCAN": -0.1, "PBEsol": 0.3, "RPBE": 2.1, "spread": 2.2}, "400 °C": {"r²SCAN": 1.9, "PBEsol": 2.2, "RPBE": 3.7, "spread": 1.8}}}, "log10 of the defect's own diffusion coefficient at 300 °C, in cm²/s": {"r²SCAN": -14.2, "PBEsol": -13.8, "RPBE": -12.1}, "log10 of δD, in cm³/s": {"100 °C": {"r²SCAN": -31.9, "PBEsol": -31.9, "spread": 0.0}, "300 °C": {"r²SCAN": -23.9, "PBEsol": -23.9, "spread": 0.0}, "400 °C": {"r²SCAN": -21.7, "PBEsol": -21.7, "spread": 0.0}}, "limiting saddle, in r²SCAN": {"moving atoms": [{"element": "Cu", "off the straight line": 0.81, "neighbours": {"Cu": "1 at 2.36, 1 at 2.42", "Al": "1 at 2.40, 1 at 2.47"}, "Bader charge": -0.53}, {"element": "Al", "neighbours": {"Cu": "1 at 2.38, 1 at 2.40, 1 at 2.50", "Al": "1 at 2.64"}, "Bader charge": 1.09}], "structure": {"elements, in order": "Al15Cu20Al25Cu21", "positions": [[12.1968, -1.4691, 7.3426], [4.0656, 1.5421, 7.8519], [14.2296, -1.9622, 9.3098], [16.2624, -1.4691, 7.3426], [8.1312, 1.5421, 7.8519], [8.1312, 4.0286, 9.3098], [10.164, 4.5217, 7.3426], [12.1968, 1.5421, 7.8519], [12.1968, 4.0286, 9.3098], [4.0656, -1.4691, 7.3426], [16.2624, 1.5421, 7.8519], [6.0984, -1.9622, 9.3098], [8.1312, -1.4691, 7.3426], [10.164, -4.4487, 7.8519], [10.164, -1.9622, 9.3098], [12.1968, -3.9244, 6.5], [2.0328, 0.0581, 8.0486], [12.1968, -3.4791, 9.0037], [12.1968, -0.4453, 9.616], [6.0984, 2.0664, 6.5], [6.0984, 0.0581, 8.0486], [6.0984, 2.5117, 9.0037], [16.2624, -0.4453, 9.616], [10.164, 2.0664, 6.5], [10.164, 0.0581, 8.0486], [10.164, 2.5117, 9.0037], [10.164, 5.5455, 9.616], [14.2296, 2.0664, 6.5], [14.2296, 0.0581, 8.0486], [14.2296, 2.5117, 9.0037], [4.0656, -0.4453, 9.616], [8.1312, -3.9244, 6.5], [18.2952, 0.0581, 8.0486], [8.1312, -3.4791, 9.0037], [8.1312, -0.4453, 9.616], [2.0386, 0.4984, 10.8159], [12.2366, -2.467, 11.2863], [14.1216, -3.5505, 13.2099], [14.2218, -0.7292, 13.5459], [11.1035, -3.402, 15.329], [6.1032, 0.5163, 10.7835], [6.0621, 3.49, 11.3043], [8.1286, 2.524, 13.1174], [18.2961, -0.6918, 13.5665], [6.092, 1.7442, 14.7661], [10.166, 0.5135, 10.7772], [10.1678, 3.52, 11.2932], [12.2015, 2.5181, 13.1051], [2.0596, -0.6599, 13.5258], [10.1609, 1.7739, 14.796], [14.2244, 0.5041, 10.798], [14.2294, 3.5136, 11.2878], [6.1256, -3.5052, 13.1213], [6.133, -0.7382, 13.4962], [14.2371, 1.7453, 14.7836], [18.2889, 0.4981, 10.8131], [8.1096, -2.4747, 11.2727], [10.1428, -3.5325, 12.875], [10.1608, -0.7033, 13.5644], [8.1913, -4.1905, 14.8299], [4.0588, 1.9845, 10.605], [10.1653, 5.95, 12.1281], [12.1546, -2.0665, 13.6588], [8.1341, 1.9926, 10.5944], [4.0831, -0.0382, 12.1014], [16.2489, -2.0842, 13.6704], [8.1332, 0.3974, 14.4761], [12.1968, 1.9835, 10.5823], [8.1467, -0.0433, 12.0885], [10.1754, 3.9269, 13.6754], [12.1947, 0.4097, 14.4921], [16.2611, 1.9801, 10.592], [12.1849, -0.0298, 12.1082], [4.0768, -2.0955, 13.6633], [16.287, 0.4063, 14.4946], [10.1691, -4.0454, 10.4901], [16.2476, -0.0629, 12.1017], [8.1607, -2.0882, 13.647], [10.1646, -5.5809, 14.5481], [4.1693, 0.2983, 14.5103], [2.1338, 0.5358, 15.6842]]}}}}, "for reference, copper's adatom on (111), calculated alike": {"migration barrier, eV": {"r²SCAN": 0.05, "PBEsol": 0.05, "RPBE": 0.05}, "activation energy, with its formation, eV": {"r²SCAN": 0.94, "PBEsol": 0.99, "RPBE": 0.75}}, "doubts": ["Some of these results are doubtful; see the notes after them."], "notes_on_the_results": {"doubts": ["On the potential it also had a lower form that was too wide, deep or tangled to be followed.", "We chose this cut among ideal ones. ", "In r²SCAN the Al adatom on (20-1) forms for under 0.15 eV, so in equilibrium this face wouldn't stay as it was cut.", "In r²SCAN the Cu vacancy on (20-1) forms for under 0.15 eV, so in equilibrium this face wouldn't stay as it was cut."]}, "run_times": ["r²SCAN relaxation of the crystal, and its stresses in each functional, in the DFT code (10 atoms): 344 s on 16 vCPUs (AMD EPYC).", "r²SCAN relaxation of the clean face in the DFT code (16 atoms): 28 s on 16 vCPUs (Intel Xeon).", "r²SCAN relaxation, 2 runs (80 to 81 atoms): 71 to 123 s each on 16 vCPUs (AMD EPYC 9755, Intel Xeon).", "r²SCAN single point, with a search for lower electronic states, in the DFT code (80 atoms): 532 s on 16 vCPUs (Intel Xeon 6975P-C).", "PBEsol single point, with a search for lower electronic states, in the DFT code (80 atoms): 186 s on 16 vCPUs (Intel Xeon 6975P-C).", "RPBE single point, with a search for lower electronic states, in the DFT code (80 atoms): 169 s on 16 vCPUs (Intel Xeon 6975P-C).", "r²SCAN vibrations in the DFT code (80 atoms): 2,212 s on 16 vCPUs (Intel Xeon).", "search for forms and paths on a learned potential (81 atoms): 594 s on 16 vCPUs (AMD EPYC).", "r²SCAN single points on proposed structures in the DFT code, 3 runs (81 atoms): 8 to 18 s each on one H100.", "r²SCAN relaxation, 3 runs (81 atoms): 12 to 17 s each on one H100.", "r²SCAN climbing-image elastic band in the DFT code, 5 runs (81 atoms): 30 to 42 s each on one H100.", "r²SCAN single point, with a search for lower electronic states, in the DFT code, 7 runs (81 atoms): 22 to 29 s each on one H100.", "PBEsol single point, with a search for lower electronic states, in the DFT code, 7 runs (81 atoms): 14 to 26 s each on one H100.", "RPBE single point, with a search for lower electronic states, in the DFT code, 7 runs (81 atoms): 14 to 20 s each on one H100.", "r²SCAN vibrations, for some of the atoms, in the DFT code, 7 runs (81 atoms): 123 to 192 s each on one H100."]}